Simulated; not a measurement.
{"formula": "Ti3GeO8", "space_group": "C222", "property": "shifts of the vibrations at Γ with pressure", "method": {"name": "harmonic modes at Γ, from force constants by perturbation theory in r²SCAN, in cells with 2% less and more volume, with the shape and atoms relaxed", "program": "The DFT code, with our own scripts for the modes and their slopes", "known_error": "In our tests on 14 insulators without moments, half of 62 measured slopes, all under 10 cm⁻¹ per GPa, were met within 0.4, and nine in ten within 1.1."}, "notes": ["A Grüneisen parameter is −d ln ν/d ln V, and a slope is that times the frequency over the bulk modulus, both at zero pressure and 0 K.", "In our tests, two codes' Grüneisen parameters differed by up to 0.15 for lines above 170 cm⁻¹, and mostly by up to 0.4 for those from 90 to 150, and none under 90 was compared. For a line near 90 cm⁻¹ that pressure softens fast, they were −5.9 and −4.4.", "Polar modes are taken at their transverse frequencies.", "The remaining notes are on the crystal's structure and ground state.", "The gap in r²SCAN is typically 20 to 30% too narrow, by our tests."], "values": {"highest_mode_slope_cm-1_per_GPa": 5.6, "highest_mode_gruneisen_parameter": 1.32, "least_gruneisen_parameter_of_modes_from_50_cm-1": -5.4, "modes": [{"frequency_cm-1": 126, "symmetry": "B2", "allowed_in": "Raman and infrared", "gruneisen_parameter": -5.0, "slope_cm-1_per_GPa": -3.2, "kinetic_energy_and_motion": "O 92%"}, {"frequency_cm-1": 126, "symmetry": "B3", "allowed_in": "Raman and infrared", "gruneisen_parameter": -5.4, "slope_cm-1_per_GPa": -3.5, "kinetic_energy_and_motion": "O 93%"}, {"frequency_cm-1": 170, "symmetry": "B3", "allowed_in": "Raman and infrared", "gruneisen_parameter": 2.67, "slope_cm-1_per_GPa": 2.3, "kinetic_energy_and_motion": "Ti 88%"}, {"frequency_cm-1": 176, "symmetry": "B1", "allowed_in": "Raman and infrared", "gruneisen_parameter": 2.23, "slope_cm-1_per_GPa": 2.0, "kinetic_energy_and_motion": "Ti 63%, Ge 26%"}, {"frequency_cm-1": 189, "symmetry": "B3", "allowed_in": "Raman and infrared", "gruneisen_parameter": 2.06, "slope_cm-1_per_GPa": 2.0, "kinetic_energy_and_motion": "Ti 53%, Ge 25%, O 22%"}, {"frequency_cm-1": 210, "symmetry": "B2", "allowed_in": "Raman and infrared", "gruneisen_parameter": 0.75, "slope_cm-1_per_GPa": 0.8, "kinetic_energy_and_motion": "Ti 59%, Ge 30%"}, {"frequency_cm-1": 220, "symmetry": "B1", "allowed_in": "Raman and infrared", "gruneisen_parameter": -0.32, "slope_cm-1_per_GPa": -0.4, "kinetic_energy_and_motion": "O 90%"}, {"frequency_cm-1": 222, "symmetry": "B3", "allowed_in": "Raman and infrared", "gruneisen_parameter": -0.3, "slope_cm-1_per_GPa": -0.3, "kinetic_energy_and_motion": "O 86%"}, {"frequency_cm-1": 289, "symmetry": "B1", "allowed_in": "Raman and infrared", "gruneisen_parameter": 0.86, "slope_cm-1_per_GPa": 1.3, "kinetic_energy_and_motion": "O 69%, Ti 26%"}, {"frequency_cm-1": 299, "symmetry": "B3", "allowed_in": "Raman and infrared", "gruneisen_parameter": 0.66, "slope_cm-1_per_GPa": 1.0, "kinetic_energy_and_motion": "O 65%, Ti 20%"}, {"frequency_cm-1": 337, "symmetry": "B1", "allowed_in": "Raman and infrared", "gruneisen_parameter": 1.59, "slope_cm-1_per_GPa": 2.7, "kinetic_energy_and_motion": "Ti 40%, O 31%, Ge 29%"}, {"frequency_cm-1": 346, "symmetry": "B3", "allowed_in": "Raman and infrared", "gruneisen_parameter": 1.37, "slope_cm-1_per_GPa": 2.4, "kinetic_energy_and_motion": "O 74%, Ti 19%"}, {"frequency_cm-1": 349, "symmetry": "B2", "allowed_in": "Raman and infrared", "gruneisen_parameter": 2.52, "slope_cm-1_per_GPa": 4.5, "kinetic_energy_and_motion": "O 71%, Ti 16%; stretches Ti–O"}, {"frequency_cm-1": 370, "symmetry": "B1", "allowed_in": "Raman and infrared", "gruneisen_parameter": 0.87, "slope_cm-1_per_GPa": 1.6, "kinetic_energy_and_motion": "O 86%"}, {"frequency_cm-1": 381, "symmetry": "A", "allowed_in": "Raman", "gruneisen_parameter": 1.7, "slope_cm-1_per_GPa": 3.3, "kinetic_energy_and_motion": "Ti 58%, O 42%"}, {"frequency_cm-1": 390, "symmetry": "B2", "allowed_in": "Raman and infrared", "gruneisen_parameter": 1.53, "slope_cm-1_per_GPa": 3.0, "kinetic_energy_and_motion": "O 68%, Ti 28%; stretches Ti–O"}, {"frequency_cm-1": 392, "symmetry": "A", "allowed_in": "Raman", "gruneisen_parameter": 1.38, "slope_cm-1_per_GPa": 2.8, "kinetic_energy_and_motion": "O 93%"}, {"frequency_cm-1": 397, "symmetry": "B2", "allowed_in": "Raman and infrared", "gruneisen_parameter": 1.13, "slope_cm-1_per_GPa": 2.3, "kinetic_energy_and_motion": "Ti 72%, Ge 22%"}, {"frequency_cm-1": 447, "symmetry": "B1", "allowed_in": "Raman and infrared", "gruneisen_parameter": 1.74, "slope_cm-1_per_GPa": 4.0, "kinetic_energy_and_motion": "O 89%; stretches Ti–O"}, {"frequency_cm-1": 453, "symmetry": "B3", "allowed_in": "Raman and infrared", "gruneisen_parameter": 2.05, "slope_cm-1_per_GPa": 4.8, "kinetic_energy_and_motion": "O 58%, Ti 27%, Ge 16%"}, {"frequency_cm-1": 466, "symmetry": "A", "allowed_in": "Raman", "gruneisen_parameter": 0.9, "slope_cm-1_per_GPa": 2.1, "kinetic_energy_and_motion": "O 68%, Ti 32%"}, {"frequency_cm-1": 505, "symmetry": "B1", "allowed_in": "Raman and infrared", "gruneisen_parameter": 2.03, "slope_cm-1_per_GPa": 5.2, "kinetic_energy_and_motion": "O 90%; stretches Ti–O"}, {"frequency_cm-1": 506, "symmetry": "B2", "allowed_in": "Raman and infrared", "gruneisen_parameter": 1.16, "slope_cm-1_per_GPa": 3.0, "kinetic_energy_and_motion": "Ti 72%, O 20%"}, {"frequency_cm-1": 517, "symmetry": "A", "allowed_in": "Raman", "gruneisen_parameter": 0.69, "slope_cm-1_per_GPa": 1.8, "kinetic_energy_and_motion": "O 99%; stretches Ti–O"}, {"frequency_cm-1": 521, "symmetry": "B3", "allowed_in": "Raman and infrared", "gruneisen_parameter": 1.81, "slope_cm-1_per_GPa": 4.8, "kinetic_energy_and_motion": "O 64%, Ti 33%; stretches Ti–O"}, {"frequency_cm-1": 527, "symmetry": "B2", "allowed_in": "Raman and infrared", "gruneisen_parameter": 1.25, "slope_cm-1_per_GPa": 3.4, "kinetic_energy_and_motion": "O 96%"}, {"frequency_cm-1": 565, "symmetry": "A", "allowed_in": "Raman", "gruneisen_parameter": 0.92, "slope_cm-1_per_GPa": 2.7, "kinetic_energy_and_motion": "O 100%"}, {"frequency_cm-1": 611, "symmetry": "B3", "allowed_in": "Raman and infrared", "gruneisen_parameter": 1.72, "slope_cm-1_per_GPa": 5.4, "kinetic_energy_and_motion": "O 95%; stretches Ti–O"}, {"frequency_cm-1": 645, "symmetry": "B2", "allowed_in": "Raman and infrared", "gruneisen_parameter": 1.25, "slope_cm-1_per_GPa": 4.1, "kinetic_energy_and_motion": "O 98%; stretches Ge–O and Ti–O"}, {"frequency_cm-1": 703, "symmetry": "B1", "allowed_in": "Raman and infrared", "gruneisen_parameter": 1.35, "slope_cm-1_per_GPa": 4.8, "kinetic_energy_and_motion": "O 99%; stretches Ti–O"}, {"frequency_cm-1": 711, "symmetry": "B3", "allowed_in": "Raman and infrared", "gruneisen_parameter": 1.31, "slope_cm-1_per_GPa": 4.8, "kinetic_energy_and_motion": "O 98%; stretches Ti–O"}, {"frequency_cm-1": 816, "symmetry": "A", "allowed_in": "Raman", "gruneisen_parameter": 1.35, "slope_cm-1_per_GPa": 5.6, "kinetic_energy_and_motion": "O 98%; stretches Ti–O and Ge–O"}, {"frequency_cm-1": 827, "symmetry": "B1", "allowed_in": "Raman and infrared", "gruneisen_parameter": 1.32, "slope_cm-1_per_GPa": 5.6, "kinetic_energy_and_motion": "O 99%; stretches Ti–O"}], "bulk_modulus_GPa": 196, "percent_change_of_axes_for_1_percent_of_volume": {"a": 0.23, "b": 0.55, "c": 0.23}}, "structure": {"cell": {"a": 5.296, "b": 9.565, "c": 5.297}, "sites": [["Ti", "2a", 0, 0, 0], ["Ti", "4k", 0.25, 0.25, 0.7498], ["Ge", "2c", 0.5, 0, 0.5], ["O", "4g", 0, 0.2047, 0], ["O", "4h", 0, 0.301, 0.5], ["O", "8l", 0.2472, 0.4593, 0.7456]], "relaxed_in": "r²SCAN", "starting_structure": "a calculated one from the Alexandria database"}, "ground_state": {"method": "r²SCAN", "program": "dft", "energy_above_hull_meV_per_atom": 30, "magnetic_order": "none"}, "notes_on_the_results": {"notes": ["A separate calculation of its harmonic spectrum, by frozen waves, found no imaginary mode at its own wavevectors."]}, "run_times": {"this_property": ["r²SCAN relaxation in a fixed cell, 6 runs (12 atoms, 300 k-points): from 13 s (4 steps) to 20 s (5 steps) on 16 vCPUs (AMD EPYC), summing to 89 s.", "r²SCAN DFPT Γ-point phonons with their ground state, 3 runs (12 atoms, 5×5×5 k-mesh): 25 to 45 s each on 16 vCPUs (Intel Xeon), summing to 1.7 min.", "Together these used 51 vCPU-minutes."]}}